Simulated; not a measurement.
{"series": "Rh(CH2CHCH2)* → Rh* + CH2CHCH2* on RhAl(110)", "what_changes": "the layer that covers the face", "about": "These values are gathered from the members' own records, and the series may have further members that aren't given here. A pair of members is compared in the methods that have both. The methods disagree on it if two put it in opposite orders, each by more than any stated margin, and it's otherwise too close to tell if one is within that margin. Signs are counted likewise. A percentage is null where the mean size is within the margin. Agreement between methods doesn't show that they're right.", "quantities": [{"quantity": "the top above the reactants, in eV", "methods_and_checks": ["Plane-wave PAW DFT. rev-vdW-DF2 made the structures and vibrations, from starts that learned potentials proposed, and r²SCAN+rVV10, optB88-vdW and RPBE are single points on those structures. optB88-vdW is close kin to rev-vdW-DF2, so their agreement shows little. RPBE has no dispersion, so it binds large fragments too weakly, to the slab and to each other. A star marks what is adsorbed. Energies are electronic, with no zero-point energy unless they say so. PET-MAD ran with D3 dispersion. A covered cell keeps its whole layer, and no barrier to getting through that is counted. Against 15 barriers of small molecules on Ru, Rh, Ir and NiAl, derived from measurements (three are those of functionals that match molecular beams, one of them RPBE), the mean absolute error was 0.41 eV (46% of the mean size) in rev-vdW-DF2, 0.50 (55%) in r²SCAN+rVV10, 0.35 (39%) in optB88-vdW and 0.16 (18%) in RPBE. On average rev-vdW-DF2 put the 7 from the gas 0.56 eV (77%) too low, the 5 splittings on the surface 0.29 eV (31%) too low and the 3 recombinations 0.28 eV (22%) too high. In rev-vdW-DF2, 29 differences between them of over 0.2 eV (0.87 on average) were 58% off, and 86% had the right sign. So rev-vdW-DF2 missed our pass mark (0.2 eV and 25%, with differences under 50% off and 85% right in sign). RPBE met it. Trends between faces are barely tested. No measured case had a halogen, a precursor or a large ligand, or was on Mo or a silicide. That check is of clean faces. Among spectators only two values were checked, water's binding among O on Ru and CO's barrier to burning among O on Rh (with 0.44 of a layer, against the measured 0.5), and the mean absolute error was 0.18 eV (20% of the mean size) in rev-vdW-DF2, 0.33 (37%) in r²SCAN+rVV10, 0.18 (21%) in optB88-vdW and 0.27 (30%) in RPBE. These are too few for a pass."], "members": [{"member": "none", "rev-vdW-DF2": 1.02, "r²SCAN+rVV10": 1.06, "optB88-vdW": 1.02, "RPBE": 1.31}, {"member": "Cl*, 3 in the cell, or 3.0 a nm²", "note": "The reactants are still whole on both sides of this saddle, so it only changes how they're bound. Its own record lists doubts. ", "rev-vdW-DF2": 1.04, "r²SCAN+rVV10": 1.13, "optB88-vdW": 0.99, "RPBE": 1.23}, {"member": "I*, 3 in the cell, or 3.0 a nm²", "rev-vdW-DF2": 1.24, "r²SCAN+rVV10": 1.33, "optB88-vdW": 1.23, "RPBE": 1.36}], "agreement": {"margin": 0.05, "all methods but RPBE": {"on_each_member's_sign": {"agree": 3, "disagree": 0}, "on_each_pair's_order": {"agree": 2, "disagree": 0, "too_close_to_tell": 1}}, "all methods": {"on_each_member's_sign": {"agree": 3, "disagree": 0}, "on_each_pair's_order": {"agree": 1, "disagree": 1, "too_close_to_tell": 1}}, "r²SCAN+rVV10 against rev-vdW-DF2": {"on_each_member's_sign": {"agree": 3, "disagree": 0}, "on_each_pair's_order": {"agree": 2, "disagree": 0, "too_close_to_tell": 1}, "mean_difference": 0.0733, "mean_absolute_difference_as_percent_of_the_mean_size": 6.7, "mean_absolute_difference_in_changes_between_members_as_percent_of_their_mean_size": 22.7}, "optB88-vdW against rev-vdW-DF2": {"on_each_member's_sign": {"agree": 3, "disagree": 0}, "on_each_pair's_order": {"agree": 2, "disagree": 0, "too_close_to_tell": 1}, "mean_difference": -0.02, "mean_absolute_difference_as_percent_of_the_mean_size": 1.8, "mean_absolute_difference_in_changes_between_members_as_percent_of_their_mean_size": 22.7}, "RPBE against rev-vdW-DF2": {"on_each_member's_sign": {"agree": 3, "disagree": 0}, "on_each_pair's_order": {"agree": 1, "disagree": 0, "too_close_to_tell": 2}, "mean_difference": 0.2, "mean_absolute_difference_as_percent_of_the_mean_size": 18.2, "mean_absolute_difference_in_changes_between_members_as_percent_of_their_mean_size": 77.3}}}]}